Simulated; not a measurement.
{"formula": "Hf3NbN", "space_group": "Pm-3m", "property": "Bader charges", "method": {"name": "r²SCAN, with Bader's analysis of the density", "program": "our DFT code", "known_error": "In our tests on over 100 crystals, our DFT code's and VASP's mean charges of an element differed by 0.01 e in the median, and by about 0.3 e at most, in perchlorates, where our DFT code's match a calculation with all the electrons."}, "notes": ["A Bader charge is not an oxidation state: in a salt it's usually smaller, and in an alloy it also counts how the atoms share the space.", "Our own script averages the atoms' charges, and gives any maximum of the density on a bond between two like atoms of a non-metal or metalloid to those atoms.", "Electrons between the atoms, as in an electride, count as an atom's unless the density has a maximum there.", "The values leave out spin–orbit coupling."], "structure": {"cell": {"a": 4.446}, "sites": [["Hf", "3c", 0, 0.5, 0.5], ["Nb", "1a", 0, 0, 0], ["N", "1b", 0.5, 0.5, 0.5]], "relaxed_in": "r²SCAN", "starting_structure": "a calculated one from the Alexandria database"}, "values": {"mean_charges_e": {"Hf": 1.03, "Nb": -1.02, "N": -2.06}, "mean_basin_volumes_Å3": {"Hf": 16.8, "Nb": 26.0, "N": 11.5}}, "ground_state": {"method": "r²SCAN", "program": "our DFT code", "energy_above_hull_meV_per_atom": 67, "magnetic_order": "none"}, "run_times": {"this_property": ["Our DFT code, r²SCAN single point with Bader charges (5 atoms, 11×11×11 k-mesh): 14 s on 4 vCPUs (AMD EPYC)."]}}